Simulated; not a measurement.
{"series": "Loss of a proton from Cd(II) with 1 × sulfate, at a net charge of q", "what_changes": "the net charge q, by protons", "about": "These values are gathered from the members' own records, and the series may have further members that aren't given here. A pair of members is compared in the methods that have both. The methods disagree on it if two put it in opposite orders, each by more than any stated margin, and it's otherwise too close to tell if one is within that margin. Signs are counted likewise. A percentage is null where the mean size is within the margin. Agreement between methods doesn't show that they're right.", "quantities": [{"quantity": "pKa, with 12 outer waters", "methods_and_checks": ["Single points in def2-TZVPD and SMD water, with any CCSD(T) in a local approximation (DLPNO) and near its basis limit, on B3LYP-D4's structures and vibrations of the lowest forms that a learned potential proposed, at 25 °C. Any CCSD(T) has ωB97M-V's outer waters. All methods share their arrangements, which scatter by about 6 kJ/mol a solute, so small differences between members may be chance. Against 183 pKa values of complexes and oxoacids that were measured, or follow from measured constants, ωB97M-V's values with 12 outer waters were 1.6 powers of ten off on average (26% of their mean size), with a mean error of −0.3. The other methods' average misses were: PBE0-D3(BJ) 2.2, r²SCAN-D4 2.6, CCSD(T) 2.1 (on 81). Between like-charged cases that differ only in the ion or the ligand, the 1548 changes were off by 55% of their measured mean size, and 90% of the 1221 of a power of ten or more had the right sign. Within one oxidation state, the 563 changes were off by 80% of their measured mean size, and 85% of the 362 of a power of ten or more had the right sign. The check of ωB97M-V, whose marks were 2 powers of ten, 50% and 85%, was missed. "], "members": [{"member": "q = +1", "note": "[Cd(HSO₄)(H₂O)₅]⁺ ⇌ [Cd(SO₄)(H₂O)₅] + H⁺.", "ωB97M-V": -1.6, "PBE0-D3(BJ)": -2.8, "r²SCAN-D4": -2.8, "CCSD(T)": -1.1}, {"member": "q = 0", "note": "[Cd(SO₄)(H₂O)₅] ⇌ [Cd(SO₄)(OH)(H₂O)₃]⁻ + H₂O + H⁺.", "ωB97M-V": 12.3, "PBE0-D3(BJ)": 10.1, "r²SCAN-D4": 9.9, "CCSD(T)": 11.7}], "agreement": {"margin": 0.5, "all methods": {"on_each_member's_sign": {"agree": 2, "disagree": 0}, "on_each_pair's_order": {"agree": 1, "disagree": 0}}, "PBE0-D3(BJ) against ωB97M-V": {"on_each_member's_sign": {"agree": 2, "disagree": 0}, "on_each_pair's_order": {"agree": 1, "disagree": 0}, "mean_difference": -1.7, "mean_absolute_difference_as_percent_of_the_mean_size": 24.5, "mean_absolute_difference_in_changes_between_members_as_percent_of_their_mean_size": 7.2}, "r²SCAN-D4 against ωB97M-V": {"on_each_member's_sign": {"agree": 2, "disagree": 0}, "on_each_pair's_order": {"agree": 1, "disagree": 0}, "mean_difference": -1.8, "mean_absolute_difference_as_percent_of_the_mean_size": 25.9, "mean_absolute_difference_in_changes_between_members_as_percent_of_their_mean_size": 8.6}, "CCSD(T) against ωB97M-V": {"on_each_member's_sign": {"agree": 2, "disagree": 0}, "on_each_pair's_order": {"agree": 1, "disagree": 0}, "mean_difference": -0.05, "mean_absolute_difference_as_percent_of_the_mean_size": 7.9, "mean_absolute_difference_in_changes_between_members_as_percent_of_their_mean_size": 7.9}}}, {"quantity": "pKa, with no outer waters", "methods_and_checks": ["Single points in def2-TZVPD and SMD water, with any CCSD(T) in a local approximation (DLPNO) and near its basis limit, on B3LYP-D4's structures and vibrations of the lowest forms that a learned potential proposed, at 25 °C. Each species' form was chosen by ωB97M-V, allowing for outer waters, and so needn't be its lowest without them, or in another method. Against 184 pKa values of complexes and oxoacids that were measured, or follow from measured constants, ωB97M-V's values with no outer waters were 3.7 powers of ten off on average (61% of their mean size), with a mean error of −1.6. The other methods' average misses were: PBE0-D3(BJ) 3.7, r²SCAN-D4 3.6, LC-ωPBE-D3(BJ) 3.8, CCSD(T) 4.3 (on 98). Between like-charged cases that differ only in the ion or the ligand, the 1583 changes were off by 91% of their measured mean size, and 87% of the 1256 of a power of ten or more had the right sign. Within one oxidation state, the 564 changes were off by 118% of their measured mean size, and 85% of the 363 of a power of ten or more had the right sign. The check of ωB97M-V, whose marks were 2 powers of ten, 50% and 85%, was missed. "], "members": [{"member": "q = +1", "note": "[Cd(HSO₄)(H₂O)₅]⁺ ⇌ [Cd(SO₄)(H₂O)₅] + H⁺.", "ωB97M-V": -2.9, "PBE0-D3(BJ)": -0.3, "r²SCAN-D4": -1.5, "LC-ωPBE-D3(BJ)": -0.4, "CCSD(T)": -0.8}, {"member": "q = 0", "note": "[Cd(SO₄)(H₂O)₅] ⇌ [Cd(SO₄)(OH)(H₂O)₃]⁻ + H₂O + H⁺.", "ωB97M-V": 10.4, "PBE0-D3(BJ)": 12.4, "r²SCAN-D4": 12.0, "LC-ωPBE-D3(BJ)": 12.5, "CCSD(T)": 11.5}], "agreement": {"margin": 0.5, "all methods": {"on_each_member's_sign": {"agree": 1, "disagree": 0, "too_close_to_tell": 1}, "on_each_pair's_order": {"agree": 1, "disagree": 0}}, "PBE0-D3(BJ) against ωB97M-V": {"on_each_member's_sign": {"agree": 1, "disagree": 0, "too_close_to_tell": 1}, "on_each_pair's_order": {"agree": 1, "disagree": 0}, "mean_difference": 2.3, "mean_absolute_difference_as_percent_of_the_mean_size": 34.6, "mean_absolute_difference_in_changes_between_members_as_percent_of_their_mean_size": 4.5}, "r²SCAN-D4 against ωB97M-V": {"on_each_member's_sign": {"agree": 2, "disagree": 0}, "on_each_pair's_order": {"agree": 1, "disagree": 0}, "mean_difference": 1.5, "mean_absolute_difference_as_percent_of_the_mean_size": 22.6, "mean_absolute_difference_in_changes_between_members_as_percent_of_their_mean_size": 1.5}, "LC-ωPBE-D3(BJ) against ωB97M-V": {"on_each_member's_sign": {"agree": 1, "disagree": 0, "too_close_to_tell": 1}, "on_each_pair's_order": {"agree": 1, "disagree": 0}, "mean_difference": 2.3, "mean_absolute_difference_as_percent_of_the_mean_size": 34.6, "mean_absolute_difference_in_changes_between_members_as_percent_of_their_mean_size": 3.0}, "CCSD(T) against ωB97M-V": {"on_each_member's_sign": {"agree": 2, "disagree": 0}, "on_each_pair's_order": {"agree": 1, "disagree": 0}, "mean_difference": 1.6, "mean_absolute_difference_as_percent_of_the_mean_size": 24.1, "mean_absolute_difference_in_changes_between_members_as_percent_of_their_mean_size": 7.5}}}]}